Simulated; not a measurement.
{"formula": "Sr6Bi2P", "space_group": "P2_1/c", "property": "electric field gradients and quadrupole couplings", "method": {"name": "r²SCAN+rVV10", "program": "dft", "known_error": "In our tests on 74 crystals, none a known magnet or with a U, 83 quadrupole couplings lay typically 10% from the measured ones, but small ones can be far off, and in four salts with nearly degenerate d orbitals Fe's Mössbauer splittings were mostly 1.6 to 3 times too large."}, "notes": ["The gradients are for atoms at rest. Vzz is the tensor's principal value of largest size. A coupling is the size of eQVzz/h, for the isotope's tabulated quadrupole moment Q (Stone, IAEA, INDC(NDS)-0833, 2021, and for Bi arXiv:2503.19488). A site's number counts its element's sites in the structure's order. The gradients are calculated with harder PAW data than usual, which can change the gradients at elements other than Bi by about a tenth.", "Spin–orbit coupling is left out, which can move the gradients at and beside Bi. In our tests it moved some heavy elements' by next to nothing, and Bi's in Bi₂Se₃ by over half.", "The gradients are those of the magnetic state, whose order, uneven filling of the orbitals or slight distortion can give a site a gradient or an asymmetry that the structure's symmetry forbids. Where it makes a site's atoms differ, the largest is given. An NQR line leaves out the hyperfine field of that order, which would split it.", "The remaining notes are on the crystal's structure and ground state.", "Without spin–orbit coupling, the gap in r²SCAN+rVV10 of a compound of Pb, Bi or Po can be far wider than the real one, as it is in PbTe and Bi₂Te₃.", "r²SCAN+rVV10 can choose the wrong magnetic order, or give one to a crystal that really has none."], "caution": "Some of these results are doubtful; see the notes after them.", "values": {"sites": {"Sr1": {"Vzz_1e21_V_per_m2": 5.41, "asymmetry": 0.91, "isotope": "87Sr", "quadrupole_coupling_size_MHz": 39.9, "highest_NQR_line_MHz": 6.18}, "Sr2": {"Vzz_1e21_V_per_m2": -5.65, "asymmetry": 0.51, "isotope": "87Sr", "quadrupole_coupling_size_MHz": 41.7, "highest_NQR_line_MHz": 6.8}, "Sr3": {"Vzz_1e21_V_per_m2": -6.45, "asymmetry": 0.18, "isotope": "87Sr", "quadrupole_coupling_size_MHz": 47.5, "highest_NQR_line_MHz": 7.9}, "Bi": {"Vzz_1e21_V_per_m2": -18.8, "asymmetry": 0.75, "Vzz_axis": "at 17° to its shortest bond (to Sr)", "isotope": "209Bi", "quadrupole_coupling_size_MHz": 192, "highest_NQR_line_MHz": 30.5}, "P": {"Vzz_1e21_V_per_m2": -2.02, "asymmetry": 0.73}}}, "structure": {"cell": {"a": 7.576, "b": 8.807, "c": 13.169, "beta": 124.31}, "sites": [["Sr", "4e", 0.1339, 0.0368, 0.255], ["Sr", "4e", 0.2212, 0.6988, 0.0531], ["Sr", "4e", 0.3869, 0.1719, 0.0625], ["Bi", "4e", 0.2897, 0.1034, 0.7435], ["P", "2a", 0, 0, 0]], "relaxed_in": "r²SCAN+rVV10", "starting_structure": "a calculated one from the Alexandria database"}, "ground_state": {"method": "r²SCAN+rVV10", "program": "dft", "energy_above_hull_meV_per_atom": 79, "magnetic_order": "ferromagnetic", "kind_of_order_is_decided_in_this_method": false}, "notes_on_the_results": {"notes": ["By Löwdin's projections, Bi's p orbital along the axis of Vzz holds 1.36 electrons, and the two across it 1.32 each on average. These counts move charge from anions to cations, so they compare only between sites with like neighbours, and to about 0.03 electron. In our tests an imbalance of under 0.2 electron followed the gradient poorly.", "Where the asymmetry is near 1, Vzz's sign and axis say little.", "The remaining notes are on the crystal's structure and ground state.", "The magnetic order is undecided, since a rougher run with opposed spins, which are slight within the atomic spheres, ended near or below parallel spins and wasn't followed up."]}, "run_times": {"this_property": ["r²SCAN+rVV10 single point with electric field gradients (18 atoms, 60 k-points, spin-polarised, 800 eV cutoff): 2.4 min on 16 vCPUs (AMD EPYC).", "r²SCAN+rVV10 single point (18 atoms, 60 k-points, spin-polarised): 74 s on 16 vCPUs (AMD EPYC).", "Together these used 59 vCPU-minutes."]}}